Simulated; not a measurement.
{"formula": "Ag2S", "space_group": "Cmcm", "property": "relaxed structure and formation energy", "method": {"name": "r²SCAN", "program": "dft", "known_error": "On compounds other than oxides and halides in our tests, it missed measured formation enthalpies by 0.06 eV per atom and volumes by 1.6% on average. Its competing phases and elements may have used any of our builds. Put on one zero, their energies agreed within 0.13 meV per atom in nine of ten, but about one magnetic run in fifty ended in another state."}, "notes": ["The hull is built from a list of measured and predicted phases of these elements, in the same method. Most of those were relaxed by a learned potential and then loosely by DFT, which in a few left the potential's cell as it was.", "In our tests the cohesive energies of 22 transition metals missed by 0.4 eV per atom on average, and a compound carries its elements' errors in proportion.", "A label such as Ag1 counts that element's sites, in the structure's order.", "The formation energy is relative to fcc Ag and orthorhombic S₈.", "r²SCAN puts Cu's and Ag's filled d levels too high, so such a compound's gap is typically 0.6 to 1.1 eV too narrow, and can close."], "caution": "Some of these results are doubtful; see the notes after them.", "structure": {"cell": {"a": 4.761, "b": 6.962, "c": 7.379}, "sites": [["Ag", "4a", 0, 0, 0], ["Ag", "4c", 0, 0.3869, 0.25], ["S", "4c", 0, 0.775, 0.25]], "relaxed_in": "r²SCAN", "before_relaxation": {"source": "a calculated one from the Materials Project", "space_group": "P2_1/c", "cell": {"a": 4.554, "b": 7.021, "c": 9.344, "beta": 117.39}, "sites": [["Ag", "4e", 0.0245, 0.0397, 0.2688], ["Ag", "4e", 0.3029, 0.6763, 0.5713], ["S", "4e", 0.2314, 0.2159, 0.6549]]}}, "values": {"formation_energy_eV_per_atom": -0.125, "energy_above_hull_meV_per_atom": 0, "cohesive_energy_eV_per_atom": 3.02, "band_gap_eV": 1.49, "gap_is_direct": false, "least_direct_gap_eV": 1.61, "density_g_per_cm3": 6.73, "volume_Å3_per_atom": 20.38, "magnetic_order": "none", "dimensions_of_bonding": 3, "is_polar": false, "nearest_neighbours_Å": {"Ag–S": 2.42}, "neighbours": {"Ag1": "2 S at 2.42 Å (180° apart) and 4 Ag at 3.11 Å", "Ag2": "3 S (2 at 2.50 and 1 at 2.70 Å) and 4 Ag at 3.11 Å [distorted AgS₃ trigonal plane]", "S": "5 Ag (2 at 2.42, 2 at 2.50 and 1 at 2.70 Å)"}, "lowest_mixture_of_other_formulas": [{"formula": "Ag7S4", "space_group": "Pnma", "share_of_atoms": 0.917, "formation_energy_eV_per_atom": -0.086, "structure_is_by_analogy": true}, {"formula": "Ag", "share_of_atoms": 0.083}], "energy_above_that_mixture_meV_per_atom": -46}, "measured": ["Measured on Ag2S (α, monoclinic): band gap 1.0 eV (298 K, approximate).", "Measured on Ag2S (P21/c): band gap 1.1 eV (approximate).", "Measured on Ag2S (P21/c): band gap 1.14 eV.", "Measured on Ag2S (P21/c): band gap 1.0 eV (300 K).", "Measured on Ag2S (monoclinic, P21/c): band gap 1.0 eV.", "Measured on Ag2S (P21/c): band gap 0.9 eV (300 K).", "Measured on Ag2S (P21/c): cohesive energy 3.03 eV per atom (heats of formation).", "Measured on Ag2S (α, monoclinic, P21/c): density 7.234 g/cm³ (pycnometric).", "Measured on Ag2S (P21/c): density 7.326 g/cm³ (298 K).", "Measured on Ag2S (P21/c): formation enthalpy -32.6 kJ/mol.", "Measured on Ag2S (alpha, orthorhombic, P21/c): formation enthalpy -32.59 kJ/mol (298 K).", "Measured on Ag2S (α): formation enthalpy -31.8 kJ/mol (298 K).", "Measured on Ag2S (P21/c): volume 18.90 Å³/atom (diffraction).", "Measured on Ag2S (P21/c): volume 18.95 Å³/atom (diffraction)."], "notes_on_the_results": {"notes": ["DFT reaches this structure both by itself and after a learned potential has taken the relaxation's first steps. No distortion of lower symmetry was looked for, except any that an order of spins or orbitals brings, so the crystal may be unstable against one.", "The crystal's relaxation began in space group P2_1/c with 12 atoms in the primitive cell, and ended within 0.03 Å of the higher symmetry of space group Cmcm.", "Through its 2 S, Ag1 shares corners with 8 Ag (Ag–S–Ag 78 to 130°). Through its 3 S, Ag2 shares corners with 12 Ag (Ag–S–Ag 78 to 144°).", "Only estimates put some other structures of this formula higher, so one may still be lower. They rest partly on a stored DFT result in the DFT code's r²SCAN+rVV10, shifted by a fit to the scale of the DFT code's r²SCAN, and partly on a structure that a learned potential relaxed, and DFT didn't.", "No moments survive from a start with parallel spins.", "The band gap is indirect, from the zone-boundary point k = (0.5, 0.5, 0) to a point near k = (0, 0.09, 0). The least direct gap lies at a point near k = (0, 0.07, 0). Here k is in the reciprocal axes of the conventional cell."]}, "run_times": {"relaxation_and_ground_state": ["The learned potential PET-MAD, first guess at the structure, which DFT may not use (12 atoms): 12 s on 4 vCPUs (Intel Xeon).", "r²SCAN single point, 4 runs: from 7 s (6 atoms, 96 k-points, spin-polarised) to 9 s (12 atoms, 40 k-points, spin-polarised) on 4 vCPUs (AMD EPYC), summing to 32 s.", "r²SCAN relaxation, 4 runs: from 6 s (6 atoms, 96 k-points, 2 steps) to 19 s (12 atoms, 40 k-points, 6 steps) on 4 vCPUs (AMD EPYC), summing to 51 s.", "r²SCAN relaxation, 2 runs (12 atoms): 9 s (45 k-points, 5 steps) and 11 s (160 k-points, 2 steps) on 16 vCPUs (AMD EPYC).", "r²SCAN single point with band energies, 4 runs (6 atoms, 96 k-points): from 5 s (bands at 8 k-points) to 9 s (bands at 110 k-points) on 4 vCPUs (AMD EPYC), summing to 25 s.", "Together these used 13 vCPU-minutes."]}}